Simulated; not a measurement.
{"step": "N–H → bare N + H in a nearby bond, in a cell of charge +1", "site": "a dangling bond on N, backed by two Si", "place": "1.6 Å into the amorphous Si₃N₄ from interface 1, Si(001) under Si₃N₄", "stack": "Si₃N₄ on Si(001)", "series": ["H that leaves one passivated site, to end in a nearby bond (at H134, a dangling bond on N, backed by two Si) in a stack of Si₃N₄ on Si(001), by the charge", "the step X–H → bare X + H in a nearby bond, in a cell of charge +1 (X is the site's own atom), at the dangling bonds in a stack of Si₃N₄ on Si(001)"], "model": "The clean cell has 253 atoms and is 11.5 × 11.5 Å in the plane. It repeats 19 Å of Si and 10 Å of amorphous Si₃N₄, with no vacuum. In the plane the Si has r²SCAN's lattice constant (a = 5.444 Å). The film is one small network of about 2.9 g/cm³, which stands in for the glass. 12% of its atoms are H, which its band edges and permittivity leave out. The channel's atoms with one, two and three bonds to N number 1, 6 and 2 at interface 1, and 2, 5 and 3 at interface 2. The cell has one twofold N atom and one fourfold N atom. The cell is one of 48 networks that were annealed by switching bonds under a model of springs, with 18 H atoms on chosen sorts of site. The learned potential PET-MAD relaxed the lowest, and r²SCAN chose among eight for a low energy, a clean gap, a small field in the channel and a usual density. The cell was aged until 47 anneals and pushes with PET-MAD proposed nothing that r²SCAN put 0.01 eV lower. r²SCAN then relaxed its atoms and its period. A real interface has many local structures, and this is only one.", "method": "Plane-wave PAW DFT in our DFT code, with waves that fade out about a cutoff of 510 eV and end at 561, the one k-point (¼, ¼, ¼) and 0.01 eV of Gaussian smearing. A model of springs sketched routes for this step, with its possible partners and the sides from which they meet. A learned potential followed those, and proposed 2 routes. The meta-GGA r²SCAN took a single point at each one's top, and relaxed the ends of each, with all atoms free in a fixed lattice. It ran a climbing-image nudged elastic band of five inner images on 1 of them. The values in the screened hybrid HSE06 and the double range-separated hybrid HISS are single points on r²SCAN's structures. A charge's periodic images are removed by this study's own solution of Komsa and Pasquarello's model for layered dielectrics. A band edge is the bulk's in the same functional, lined up by the potential in its layer. Every functional's start, top and end were solved with a search for lower electronic states. This is one step at one site of one model, and another mechanism can be lower. The energies have no vibrations, tunnelling or temperature.", "known_errors": "Against 10 measured activation energies of H₂'s reaction with dangling bonds and of the H's loss, with zero-point terms, HSE06 was 0.35 eV off on average (16% of their size). That missed our marks, but beat predicting no change between like cases. The others' mean misses were: HISS 0.36 eV (17%), r²SCAN 0.39 eV (18%). At the Si and Ge of a channel, its barriers counted from H₂ in the gas were on average 0.33 eV too low (21%), and its energies to free an H atom 0.48 eV too high (18%). Some of the measured barriers count from H₂ dissolved in the oxide, which could move that first error by 0.1 eV (6%) either way. Those are all in Si, SiGe, SiC or SiO₂, and no other material's, passivant's or step's energy was checked. This stack's HSE06 barrier for holes from Si into amorphous Si₃N₄, as a mean over its interfaces, is 0.43 eV (23%) under the median of 5 laboratories' measurements. This stack's HSE06 barrier for electrons from the valence edge of Si into amorphous Si₃N₄, as a mean over its interfaces, is 0.20 eV (6%) under one laboratory's measurement. At the nitride's K centre (a dangling bond on Si with three N behind it), HSE06 had the neutral's spin on that Si, as measured, at 6 of 6 sites, and the measured negative U at 2 of 6 sites (with no value at 1). The mean of its two levels was 1.22 eV too low (27% of the gap). This is no independent check. In 162 cases drawn at random, a wider search from another seed found a top over 0.1 eV lower in r²SCAN for 11, by up to 1.05 eV (65% of its barrier). In 124 cases, VASP's r²SCAN barrier on the same structures differed by 0.01 eV on average (0.9%).", "notes": ["In r²SCAN H254 ends on Si115 alone, and not midway in a bond.", "The hybrids' values are single points on r²SCAN's path.", "In r²SCAN another route's end, with the products placed otherwise, lies 0.93 eV under this one's, so the barrier from there is that much higher.", "In HSE06, HISS and r²SCAN throughout the step a carrier stays in the stack's own bands, or on atoms further from the site, so the reacting atoms have another charge than the cell's, and the energies have no correction."], "conventions": "The reaction energy is the end's less the start's. Each is this route's own local minimum, with the reactants or the products side by side, and their lowest form can lie well under it. Atoms keep their numbers in the clean stack, but for added ones and the site's own H, which follow those, and z runs across the layers. Each near atom is given in one periodic image, so a bond may cross the cell's edge. An IAO charge is an atom's charge in our DFT code's intrinsic atomic orbitals. This thin cell's gap is wider than the bulk's, so it can hold a carrier on atoms that it would leave in a thick layer.", "bonds_in_r²SCAN": {"broken": ["Si115–Si117", "N133–H254"], "formed": ["Si115–H254", "Si117–H119"]}, "barrier_eV": {"HSE06": 2.44, "HISS": 2.65, "r²SCAN": 2.3}, "reverse_barrier_eV": {"HSE06": 0.57, "HISS": 0.69, "r²SCAN": 0.61}, "reaction_energy_eV": {"HSE06": 1.87, "HISS": 1.95, "r²SCAN": 1.69}, "agreement_of_the_functionals": {"spread_of_the_barrier": "0.35 eV, or 14% of HSE06's barrier", "all_give_the_reaction_energy_one_sign": true}, "paths": {"r²SCAN": {"distance_along_it_angstrom": [0.0, 0.71, 1.29, 1.98, 2.65, 3.24, 3.74], "uncorrected_energy_eV": [0.0, 0.11, 0.36, 0.96, 2.3, 1.86, 1.69], "lengths_angstrom": {"Si115–Si117": [2.48, 2.49, 2.53, 2.76, 2.98, 3.24, 3.4], "Si115–H254": [3.47, 2.92, 2.57, 2.25, 1.77, 1.59, 1.58], "Si117–H119": [2.45, 2.43, 2.41, 2.19, 2.0, 1.86, 1.82], "Si117–H254": [3.29, 2.85, 2.52, 2.18, 1.87, 1.82, 1.84], "N133–H254": [1.01, 1.01, 1.01, 1.04, 1.66, 2.31, 2.77]}}}, "hydrogen's_vibrations_in_r²SCAN": {"moving_atoms_with_all_others_held": ["H119", "H254"], "harmonic_modes_per_cm": {"start": [509, 598, 752, 1167, 2029, 3378], "top": ["1069i", 590, 714, 826, 1273, 1828], "end": [559, 618, 698, 743, 1627, 1836]}, "zero_point_energy_to_add_eV": {"barrier": {"H": -0.199, "D": -0.14}, "reverse_barrier": {"H": -0.053, "D": -0.037}, "reaction_energy": {"H": -0.146, "D": -0.103}}}, "rates": {"about": "Estimates as (kT/h) exp(−barrier/kT), with any zero-point term above, and with no entropy or tunnelling. They are for atoms that already lie as at that end, so the supply of a reactant isn't in them. A barrier under 0.15 eV has none, nor has a path with no top between its ends, or an end that is held or that lies over a dip. The isotope ratio is from the harmonic partition functions of the modes above. An error of 0.1 eV is a factor of 18 at 125 °C, and of 6 at 400 °C.", "forward at 125 °C": {"log10_per_second": {"HSE06": -15.4, "HISS": -18.1, "r²SCAN": -13.7}, "spread_in_decades": 4.4, "rate_over_that_with_D_for_every_moving_H": 5.8}, "forward at 400 °C": {"log10_per_second": {"HSE06": -3.6, "HISS": -5.2, "r²SCAN": -2.6}, "spread_in_decades": 2.6, "rate_over_that_with_D_for_every_moving_H": 2.9}, "reverse at 125 °C": {"log10_per_second": {"HSE06": 6.4, "HISS": 4.9, "r²SCAN": 5.9}, "spread_in_decades": 1.5, "rate_over_that_with_D_for_every_moving_H": 1.8}, "reverse at 400 °C": {"log10_per_second": {"HSE06": 9.3, "HISS": 8.4, "r²SCAN": 9.0}, "spread_in_decades": 0.9, "rate_over_that_with_D_for_every_moving_H": 1.6}}, "electrons_in_HSE06": {"gap of Si, eV": 1.13, "start": {"iao_charges": {"H254": 0.31, "N133": -1.03, "Si115": 0.4, "Si117": -0.1}, "hirshfeld_spins": {"Si16": 0.02, "N247": 0.02, "Si9": 0.02, "Si17": 0.02}}, "top": {"iao_charges": {"H254": 0.07, "N133": -1.13, "Si115": 0.45, "Si117": 0.09}, "hirshfeld_spins": {"Si16": 0.03, "N247": 0.03, "Si9": 0.02, "Si17": 0.02}}, "end": {"iao_charges": {"H254": -0.15, "N133": -1.18, "Si115": 0.6, "Si117": 0.13}, "hirshfeld_spins": {"Si16": 0.03, "N247": 0.03, "Si9": 0.02, "Si17": 0.02}}}, "ends_in_r²SCAN": {"start": [{"atom": "H254", "bonds_angstrom": {"N133": 1.015}}, {"atom": "N133", "bonds_angstrom": {"H254": 1.015, "Si158": 1.682, "Si186": 1.743}, "bond_angles_degrees": [112.5, 113.3, 126.1]}, {"atom": "Si115", "bonds_angstrom": {"N212": 1.797, "Si100": 2.345, "Si106": 2.351, "Si117": 2.479}, "bond_angles_degrees": [102.2, 108.1, 108.3, 110.0, 110.1, 117.8]}, {"atom": "Si117", "bonds_angstrom": {"Si108": 2.341, "Si103": 2.385, "Si158": 2.389, "Si115": 2.479}, "bond_angles_degrees": [99.8, 104.7, 106.5, 107.1, 116.5, 120.1]}], "end": [{"atom": "H254", "bonds_angstrom": {"Si115": 1.577}}, {"atom": "N133", "bonds_angstrom": {"Si158": 1.613, "Si186": 1.646}, "bond_angles_degrees": [131.3]}, {"atom": "Si115", "bonds_angstrom": {"H254": 1.577, "N212": 1.749, "Si100": 2.321, "Si106": 2.331}, "bond_angles_degrees": [98.6, 104.3, 106.1, 114.1, 114.5, 116.7]}, {"atom": "Si117", "bonds_angstrom": {"H119": 1.819, "Si108": 2.32, "Si158": 2.342, "Si103": 2.359}, "bond_angles_degrees": [83.4, 88.1, 90.2, 113.3, 113.5, 132.4]}]}, "near_atoms_in_r²SCAN_angstrom": {"start": {"H254": [-0.12, -0.08, 2.19], "N133": [0.5, -0.86, 2.01], "Si115": [-0.37, 1.42, -0.93], "Si117": [-0.49, -1.05, -0.93], "Si158": [-0.25, -2.13, 1.19], "N212": [-0.36, 2.27, 0.66], "Si186": [2.16, -0.36, 1.84], "Si103": [1.46, -1.55, -2.19], "N219": [3.0, -0.09, 0.27], "Si174": [1.16, 2.52, 1.55], "N239": [1.89, 1.2, 2.44], "Si100": [1.54, 2.06, -2.12], "Si161": [-1.94, 2.34, 1.46], "N208": [-2.34, 0.89, 2.4], "Si106": [-2.3, 2.01, -2.14], "H119": [-0.57, -3.49, -1.08], "Si108": [-2.32, -1.56, -2.29], "N238": [0.96, -3.39, 1.23], "N227": [-1.43, -3.2, 1.91], "N229": [2.97, -1.74, 2.6], "N250": [-0.38, 1.04, 4.17], "Si168": [1.08, 1.75, 3.83], "Si184": [2.62, -3.13, 1.58], "Si193": [-1.87, 1.85, 3.78], "H140": [0.86, -1.72, 4.59]}, "top, those over 0.1 Å from the start": {"H254": [0.0, 0.0, 0.0], "N133": [0.58, -0.71, 1.38], "Si117": [-0.53, -1.48, -1.03], "Si186": [2.17, -0.32, 1.73], "N219": [3.14, -0.03, 0.23], "Si108": [-2.41, -1.59, -2.37]}, "end, those over 0.1 Å from the start": {"H254": [-0.43, 0.17, -0.83], "N133": [0.53, -0.74, 1.61], "Si115": [-0.36, 1.74, -0.98], "Si117": [-0.5, -1.66, -1.01], "N212": [-0.37, 2.38, 0.65], "N219": [3.09, -0.04, 0.23], "N238": [0.95, -3.47, 1.29]}}, "run_times": ["r²SCAN relaxation in our DFT code (253 atoms): 48 s on 16 vCPUs (AMD EPYC).", "r²SCAN single point with a search for lower states in our DFT code, 4 runs (253 atoms): 81 to 411 s each on 16 vCPUs (AMD EPYC, Intel Xeon, Intel Xeon 6975P-C).", "sketches of the reaction's routes from a model of springs: 4 s on 2 vCPUs (AMD EPYC).", "searches for saddles and their ends with a learned potential, and not DFT (253 atoms): 16 s on one shared H100.", "r²SCAN single point in our DFT code, 2 runs (253 atoms): 80 to 84 s each on 16 vCPUs (Intel Xeon, Intel Xeon 6975P-C).", "r²SCAN relaxation of a reaction's end in our DFT code, 4 runs (253 atoms): 181 to 403 s each on 16 vCPUs (AMD EPYC 9755, Intel Xeon).", "r²SCAN elastic band in our DFT code (253 atoms): 2,282 s on 16 vCPUs (Intel Xeon).", "HSE06 single point with a search for lower states in our DFT code, 3 runs (253 atoms): 696 to 1,383 s each on 32 vCPUs (AMD EPYC, Intel Xeon).", "HSE06 single point with a search for lower states in our DFT code (253 atoms): 26 s on one H200.", "HISS single point with a search for lower states in our DFT code, 3 runs (253 atoms): 388 to 999 s each on 32 vCPUs (AMD EPYC).", "HISS single point with a search for lower states in our DFT code (253 atoms): 42 s on one H200.", "r²SCAN displacements of hydrogen in our DFT code, 3 runs (253 atoms): 631 to 748 s each on 16 vCPUs (AMD EPYC, Intel Xeon, Intel Xeon 6975P-C)."]}